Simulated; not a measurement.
{"formula": "CsCdBrCl2", "space_group": "P4/mmm", "property": "relaxed structure and formation energy", "method": {"name": "r²SCAN+rVV10", "program": "dft"}, "notes": ["A learned potential took the relaxation's first steps, and DFT finished it. No distortion of lower symmetry was looked for, except any that an order of spins or orbitals brings, so the crystal may be unstable against one.", "The hull is built from a list of measured and predicted phases of these elements, in the same method. Most of those were relaxed by a learned potential and then loosely by DFT, which in a few left the potential's cell as it was.", "The formation energy is relative to bcc Cs, hcp Cd, solid Br₂ and Cl₂ molecules.", "Our list of phases has no other structure of this formula, so none was compared.", "The gap of a halide in r²SCAN+rVV10 is typically 25 to 35% too narrow, by our tests."], "structure": {"cell": {"a": 5.237, "c": 5.468}, "sites": [["Cs", "1a", 0, 0, 0], ["Cd", "1d", 0.5, 0.5, 0.5], ["Br", "1c", 0.5, 0.5, 0], ["Cl", "2e", 0, 0.5, 0.5]], "relaxed_in": "r²SCAN+rVV10", "before_relaxation": {"source": "a calculated one from the Alexandria database", "space_group": "P4/mmm", "cell": {"a": 5.343, "c": 5.581}, "sites": [["Cs", "1a", 0, 0, 0], ["Cd", "1d", 0.5, 0.5, 0.5], ["Br", "1c", 0.5, 0.5, 0], ["Cl", "2e", 0, 0.5, 0.5]]}}, "values": {"formation_energy_eV_per_atom": -1.729, "energy_above_hull_meV_per_atom": 12, "cohesive_energy_eV_per_atom": 2.97, "band_gap_eV": 2.02, "gap_is_direct": false, "least_direct_gap_eV": 2.55, "density_g_per_cm3": 4.39, "volume_Å3_per_atom": 29.99, "magnetic_order": "none", "dimensions_of_bonding": 3, "is_polar": false, "nearest_neighbours_Å": {"Cd–Cl": 2.62, "Cd–Br": 2.73, "Cs–Br": 3.7}, "neighbours": {"Cs": "4 Br at 3.70 Å and 8 Cl at 3.79 Å [CsBr₄Cl₈ cuboctahedron]", "Cd": "4 Cl at 2.62 Å and 2 Br at 2.73 Å [CdCl₄Br₂ octahedron]", "Br": "2 Cd at 2.73 Å (180° apart) and 4 Cs at 3.70 Å", "Cl": "2 Cd at 2.62 Å (180° apart) and 4 Cs at 3.79 Å"}, "lowest_mixture_of_other_formulas": [{"formula": "CsCdCl3", "space_group": "P6_3/mmc", "share_of_atoms": 0.667, "formation_energy_eV_per_atom": -1.864, "structure_is_from": "the Materials Project"}, {"formula": "CsCdBr3", "space_group": "P6_3/mmc", "share_of_atoms": 0.333, "formation_energy_eV_per_atom": -1.498, "structure_is_from": "the Materials Project"}], "energy_above_that_mixture_meV_per_atom": 12}, "notes_on_the_results": {"notes": ["Through its 2 Br and 4 Cl, Cd shares corners with 6 Cd (Cd–Cl/Br–Cd 180°). That count leaves out Cs.", "No moments survive from a start with parallel spins.", "The band gap is indirect, from A to Γ. The least direct gap lies at Γ."], "on_the_method": {"known_error": "On compounds with a large volume per atom in our tests, it missed measured formation enthalpies by 0.06 eV per atom and volumes by 1.7% on average. Its competing phases and elements may have used any of our builds. Put on one zero, their energies agreed within 0.13 meV per atom in nine of ten, but about one magnetic run in fifty ended in another state."}}, "run_times": {"relaxation_and_ground_state": ["The learned potential PET-MAD, first guess at the structure, which DFT may not use (5 atoms): 11 s on 4 vCPUs (AMD EPYC).", "r²SCAN+rVV10 single point, 2 runs (5 atoms): 8 s (54 k-points, spin-polarised) and 9 s (250 k-points) on 4 vCPUs (Intel Xeon).", "r²SCAN+rVV10 relaxation (5 atoms, 54 k-points, 4 steps): 8 s on 4 vCPUs (Intel Xeon).", "r²SCAN+rVV10 single point with band energies, 2 runs (5 atoms, 54 k-points): 7 s (bands at 13 k-points) and 9 s (bands at 58 k-points) on 4 vCPUs (Intel Xeon).", "Together these used 3.5 vCPU-minutes."]}}